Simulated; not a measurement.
{"series": "La in elemental metals, on the host's site", "what_changes": "the host", "about": "These values are gathered from the members' own records, and the series may have further members that aren't given here. A pair of members is compared in the methods that have both. The methods disagree on it if two put it in opposite orders, each by more than any stated margin, and it's otherwise too close to tell if one is within that margin. Signs are counted likewise. A percentage is null where the mean size is within the margin. Agreement between methods doesn't show that they're right.", "quantities": [{"quantity": "the solution energy from the guest's element, with the replaced atom going to its own pure element, in eV", "methods_and_checks": [{"for": ["Al", "Ti", "Cu", "Zr", "Nb", "Mo", "Rh", "Ag", "Hf", "Ta", "W", "β-W", "Re", "Os", "Ir", "Au"], "about": "Calculated in the DFT code at 0 K, at r²SCAN's structures, which began from a learned potential's search. The other methods are single points. These solution energies haven't been checked against measurements."}, {"for": ["V", "Co", "fcc Co", "Ni", "Pd", "Pt"], "about": "The other methods are single points. These solution energies haven't been checked against measurements."}], "members": [{"member": "Al", "r²SCAN": 0.92, "PBEsol": 0.57, "RPBE": 0.68, "optB86b-vdW": 0.58}, {"member": "Ti", "r²SCAN": 1.76, "PBEsol": 1.58, "RPBE": 1.69, "optB86b-vdW": 1.62}, {"member": "V"}, {"member": "Co"}, {"member": "fcc Co"}, {"member": "Ni"}, {"member": "Cu", "r²SCAN": 2.13, "PBEsol": 2.05, "RPBE": 1.66, "optB86b-vdW": 1.77}, {"member": "Zr", "r²SCAN": 0.78, "PBEsol": 0.68, "RPBE": 0.77, "optB86b-vdW": 0.7}, {"member": "Nb", "r²SCAN": 1.81, "PBEsol": 1.65, "RPBE": 1.85, "optB86b-vdW": 1.7}, {"member": "Mo", "r²SCAN": 3.17, "PBEsol": 2.73, "RPBE": 3.0, "optB86b-vdW": 2.75}, {"member": "Rh", "r²SCAN": 0.39, "PBEsol": 0.71, "RPBE": 0.39, "optB86b-vdW": 0.41}, {"member": "Pd"}, {"member": "Ag", "r²SCAN": 0.11, "PBEsol": -0.24, "RPBE": -0.08, "optB86b-vdW": -0.17}, {"member": "Hf", "r²SCAN": 1.18, "PBEsol": 1.0, "RPBE": 1.09, "optB86b-vdW": 1.02}, {"member": "Ta", "r²SCAN": 2.39, "PBEsol": 2.2, "RPBE": 2.38, "optB86b-vdW": 2.25}, {"member": "W", "note": "Its own record lists a doubt.", "r²SCAN": 4.51, "PBEsol": 3.72, "RPBE": 4.17, "optB86b-vdW": 3.73}, {"member": "β-W", "r²SCAN": 4.91, "PBEsol": 4.42, "RPBE": 4.56, "optB86b-vdW": 4.39}, {"member": "Re", "note": "Its own record lists a doubt.", "r²SCAN": 4.09, "PBEsol": 3.83, "RPBE": 3.96, "optB86b-vdW": 3.77}, {"member": "Os", "note": "Its own record lists a doubt.", "r²SCAN": 4.86, "PBEsol": 4.55, "RPBE": 4.56, "optB86b-vdW": 4.29}, {"member": "Ir", "note": "Its own record lists a doubt.", "r²SCAN": 1.91, "PBEsol": 1.85, "RPBE": 1.66, "optB86b-vdW": 1.56}, {"member": "Pt"}, {"member": "Au", "r²SCAN": -1.82, "PBEsol": -1.74, "RPBE": -1.8, "optB86b-vdW": -1.88}]}, {"quantity": "the migration barrier of the guest and a vacancy as a pair, along the easiest direction, in eV", "methods_and_checks": [{"for": ["Al", "Ti", "Cu", "Zr", "Nb", "Mo", "Rh", "Ag", "Hf", "Ta", "W", "β-W", "Re", "Os", "Ir", "Au"], "about": "Calculated in the DFT code at 0 K, at r²SCAN's structures, which began from a learned potential's search. The other methods are single points. In metals, solutes' activation energies by vacancies were on average 6% off the measured ones, and their differences 74%. That misses our mark for the differences."}, {"for": ["V", "Co", "fcc Co", "Ni", "Pd", "Pt"], "about": "The other methods are single points. In metals, solutes' activation energies by vacancies were on average 6% off the measured ones, and their differences 74%. That misses our mark for the differences."}], "members": [{"member": "Al", "r²SCAN": 0.82, "PBEsol": 0.65, "RPBE": 0.65, "optB86b-vdW": 0.6}, {"member": "Ti", "r²SCAN": 1.26, "PBEsol": 1.19, "RPBE": 1.21, "optB86b-vdW": 1.19}, {"member": "V"}, {"member": "Co"}, {"member": "fcc Co"}, {"member": "Ni"}, {"member": "Cu", "note": "In r²SCAN the guest binds a vacancy by more than one costs, so in equilibrium most guests would be paired, and its activation energy with equilibrium vacancies counts from the pair. Clusters with more vacancies weren't tried. Its own record lists a doubt.", "r²SCAN": 1.33, "PBEsol": 1.3, "RPBE": 1.08, "optB86b-vdW": 1.2}, {"member": "Zr", "r²SCAN": 0.93, "PBEsol": 0.8, "RPBE": 0.83, "optB86b-vdW": 0.79}, {"member": "Nb", "r²SCAN": 1.5, "PBEsol": 1.45, "RPBE": 1.38, "optB86b-vdW": 1.43}, {"member": "Mo", "r²SCAN": 2.47, "PBEsol": 2.24, "RPBE": 2.2, "optB86b-vdW": 2.18}, {"member": "Rh", "r²SCAN": 2.05, "PBEsol": 2.21, "RPBE": 1.86, "optB86b-vdW": 2.01}, {"member": "Pd"}, {"member": "Ag", "r²SCAN": 0.57, "PBEsol": 0.66, "RPBE": 0.45, "optB86b-vdW": 0.58}, {"member": "Hf", "r²SCAN": 1.29, "PBEsol": 1.11, "RPBE": 1.14, "optB86b-vdW": 1.11}, {"member": "Ta", "r²SCAN": 1.6, "PBEsol": 1.52, "RPBE": 1.43, "optB86b-vdW": 1.48}, {"member": "W", "note": "Its own record lists a doubt.", "r²SCAN": 3.07, "PBEsol": 2.71, "RPBE": 2.7, "optB86b-vdW": 2.64}, {"member": "β-W", "note": "In r²SCAN the guest binds a vacancy by more than one costs, so in equilibrium most guests would be paired, and its activation energy with equilibrium vacancies counts from the pair. Clusters with more vacancies weren't tried. Its own record lists a doubt.", "r²SCAN": 5.57, "PBEsol": 5.28, "RPBE": 5.18, "optB86b-vdW": 5.22}, {"member": "Re", "note": "Its own record lists a doubt.", "r²SCAN": 2.66, "PBEsol": 2.67, "RPBE": 2.49, "optB86b-vdW": 2.56}, {"member": "Os", "note": "Its own record lists a doubt.", "r²SCAN": 4.19, "PBEsol": 4.12, "RPBE": 3.79, "optB86b-vdW": 3.88}, {"member": "Ir", "note": "Its own record lists a doubt.", "r²SCAN": 2.59, "PBEsol": 2.64, "RPBE": 2.28, "optB86b-vdW": 2.38}, {"member": "Pt"}, {"member": "Au", "r²SCAN": 0.38, "PBEsol": 0.49, "RPBE": 0.31, "optB86b-vdW": 0.4}]}, {"quantity": "the activation energy with equilibrium vacancies, in eV", "methods_and_checks": [{"for": ["Al", "Ti", "Cu", "Zr", "Nb", "Mo", "Rh", "Ag", "Hf", "Ta", "W", "β-W", "Re", "Os", "Ir", "Au"], "about": "Calculated in the DFT code at 0 K, at r²SCAN's structures, which began from a learned potential's search. The other methods are single points. In metals, solutes' activation energies by vacancies were on average 6% off the measured ones, and their differences 74%. That misses our mark for the differences."}, {"for": ["V", "Co", "fcc Co", "Ni", "Pd", "Pt"], "about": "The other methods are single points. In metals, solutes' activation energies by vacancies were on average 6% off the measured ones, and their differences 74%. That misses our mark for the differences."}], "members": [{"member": "Al", "r²SCAN": 0.84, "PBEsol": 0.75, "RPBE": 0.65, "optB86b-vdW": 0.6}, {"member": "Ti", "r²SCAN": 2.4, "PBEsol": 2.3, "RPBE": 2.23, "optB86b-vdW": 2.26}, {"member": "V"}, {"member": "Co"}, {"member": "fcc Co"}, {"member": "Ni"}, {"member": "Cu", "note": "In r²SCAN the guest binds a vacancy by more than one costs, so in equilibrium most guests would be paired, and its activation energy with equilibrium vacancies counts from the pair. Clusters with more vacancies weren't tried. Its own record lists a doubt.", "r²SCAN": 1.33, "PBEsol": 1.3, "RPBE": 1.08, "optB86b-vdW": 1.2}, {"member": "Zr", "r²SCAN": 2.74, "PBEsol": 2.51, "RPBE": 2.46, "optB86b-vdW": 2.51}, {"member": "Nb", "r²SCAN": 2.9, "PBEsol": 3.04, "RPBE": 2.71, "optB86b-vdW": 2.95}, {"member": "Mo", "r²SCAN": 4.03, "PBEsol": 3.91, "RPBE": 3.59, "optB86b-vdW": 3.75}, {"member": "Rh", "r²SCAN": 2.7, "PBEsol": 3.13, "RPBE": 2.52, "optB86b-vdW": 2.91}, {"member": "Pd"}, {"member": "Ag", "r²SCAN": 1.0, "PBEsol": 1.29, "RPBE": 0.81, "optB86b-vdW": 1.18}, {"member": "Hf", "r²SCAN": 3.19, "PBEsol": 2.98, "RPBE": 2.89, "optB86b-vdW": 2.95}, {"member": "Ta", "r²SCAN": 3.27, "PBEsol": 3.4, "RPBE": 3.0, "optB86b-vdW": 3.28}, {"member": "W", "note": "Its own record lists a doubt.", "r²SCAN": 4.86, "PBEsol": 4.72, "RPBE": 4.34, "optB86b-vdW": 4.53}, {"member": "β-W", "note": "In r²SCAN the guest binds a vacancy by more than one costs, so in equilibrium most guests would be paired, and its activation energy with equilibrium vacancies counts from the pair. Clusters with more vacancies weren't tried. Its own record lists a doubt.", "r²SCAN": 5.57, "PBEsol": 5.28, "RPBE": 5.18, "optB86b-vdW": 5.22}, {"member": "Re", "note": "Its own record lists a doubt.", "r²SCAN": 3.86, "PBEsol": 4.22, "RPBE": 3.71, "optB86b-vdW": 4.01}, {"member": "Os", "note": "Its own record lists a doubt.", "r²SCAN": 4.63, "PBEsol": 4.99, "RPBE": 4.37, "optB86b-vdW": 4.73}, {"member": "Ir", "note": "Its own record lists a doubt.", "r²SCAN": 2.99, "PBEsol": 3.4, "RPBE": 2.79, "optB86b-vdW": 3.15}, {"member": "Pt"}, {"member": "Au", "r²SCAN": 0.41, "PBEsol": 0.76, "RPBE": 0.31, "optB86b-vdW": 0.67}]}, {"quantity": "the binding energy of the lowest pair of the guest and a vacancy, positive where they attract, in eV", "methods_and_checks": [{"for": ["Al", "Ti", "Cu", "Zr", "Nb", "Mo", "Rh", "Ag", "Hf", "Ta", "W", "β-W", "Re", "Os", "Ir", "Au"], "about": "Calculated in the DFT code at 0 K, at r²SCAN's structures, which began from a learned potential's search. The other methods are single points. In metals, solutes' activation energies by vacancies were on average 6% off the measured ones, and their differences 74%. That misses our mark for the differences."}, {"for": ["V", "Co", "fcc Co", "Ni", "Pd", "Pt"], "about": "The other methods are single points. In metals, solutes' activation energies by vacancies were on average 6% off the measured ones, and their differences 74%. That misses our mark for the differences."}], "members": [{"member": "Al", "r²SCAN": 0.72, "PBEsol": 0.6, "RPBE": 0.63, "optB86b-vdW": 0.62}, {"member": "Ti", "r²SCAN": 1.21, "PBEsol": 1.11, "RPBE": 1.06, "optB86b-vdW": 1.11}, {"member": "V"}, {"member": "Co"}, {"member": "fcc Co"}, {"member": "Ni"}, {"member": "Cu", "note": "In r²SCAN the guest binds a vacancy by more than one costs, so in equilibrium most guests would be paired, and its activation energy with equilibrium vacancies counts from the pair. Clusters with more vacancies weren't tried. Its own record lists a doubt.", "r²SCAN": 1.38, "PBEsol": 1.34, "RPBE": 1.11, "optB86b-vdW": 1.25}, {"member": "Zr", "r²SCAN": 0.48, "PBEsol": 0.47, "RPBE": 0.41, "optB86b-vdW": 0.44}, {"member": "Nb", "r²SCAN": 1.38, "PBEsol": 1.28, "RPBE": 1.28, "optB86b-vdW": 1.28}, {"member": "Mo", "r²SCAN": 1.55, "PBEsol": 1.31, "RPBE": 1.4, "optB86b-vdW": 1.33}, {"member": "Rh", "r²SCAN": 1.19, "PBEsol": 1.25, "RPBE": 1.1, "optB86b-vdW": 1.15}, {"member": "Pd"}, {"member": "Ag", "r²SCAN": 0.41, "PBEsol": 0.36, "RPBE": 0.28, "optB86b-vdW": 0.35}, {"member": "Hf", "r²SCAN": 0.62, "PBEsol": 0.48, "RPBE": 0.5, "optB86b-vdW": 0.48}, {"member": "Ta", "r²SCAN": 1.5, "PBEsol": 1.4, "RPBE": 1.39, "optB86b-vdW": 1.39}, {"member": "W", "note": "Its own record lists a doubt.", "r²SCAN": 1.82, "PBEsol": 1.4, "RPBE": 1.61, "optB86b-vdW": 1.39}, {"member": "β-W", "note": "In r²SCAN the guest binds a vacancy by more than one costs, so in equilibrium most guests would be paired, and its activation energy with equilibrium vacancies counts from the pair. Clusters with more vacancies weren't tried. Its own record lists a doubt.", "r²SCAN": 4.01, "PBEsol": 3.8, "RPBE": 3.72, "optB86b-vdW": 3.78}, {"member": "Re", "note": "Its own record lists a doubt.", "r²SCAN": 2.06, "PBEsol": 1.94, "RPBE": 1.9, "optB86b-vdW": 1.89}, {"member": "Os", "note": "Its own record lists a doubt.", "r²SCAN": 2.82, "PBEsol": 2.62, "RPBE": 2.5, "optB86b-vdW": 2.46}, {"member": "Ir", "note": "Its own record lists a doubt.", "r²SCAN": 1.25, "PBEsol": 1.07, "RPBE": 0.97, "optB86b-vdW": 0.99}, {"member": "Pt"}, {"member": "Au", "r²SCAN": 0.4, "PBEsol": 0.39, "RPBE": 0.29, "optB86b-vdW": 0.34}]}]}